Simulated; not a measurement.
{"subject": "A step of wet etching: the Si–Si bond of Si(SiH₃)₂(OH)–SiH₃, attacked in water by H₂O₂, as an oxidant, with no further water molecules", "context": "The cluster is a free molecule that stands for one site of silicon, with no lattice to hold it. The etchant is met in peroxide baths. Clusters and etchants are crossed systematically, so this needn't be a workable etch, and one step's rate isn't a film's etch rate.", "cluster_smiles": "O[Si:1]([SiH3])([SiH3])[SiH3:2]", "etchant_smiles": "[OH:3][OH:4]", "numbered_atoms": "1 is the centre, 2 leaves it, and 3 or an atom like it attacks, and parts from 4. Protons on N, O, S and halogens are free to move, so the names are of the starting forms.", "total_charge": 0, "method": {"search": "A learned potential (OrbMol-v2), with a correction for the solvent that we fitted to DFT, searched at random for the complexes, intermediates and saddles, with protons passing directly or by way of the other molecules. It kept only paths on which the named etchant breaks the named bond, though a water may bind the centre too, and which leave the cluster's other bonds whole. So an attack by another of the molecules, on another bond or on a capping group may be faster. Most of that search ran on a quicker network that we taught to copy the potential, which then refined the lowest. A further search sought only a 1,2-shift, in which the oxidant's O binds one end of the bond, and the other end moves on to it as the oxidant splits. All structures are closed shells, so no path by way of radicals, or of the solid's own electrons and holes, was searched.", "structures_and_vibrations": "B3LYP-D4 in PySCF, in a C-PCM continuum of water with SMD's radii (but at least 2 Å for metals), then converged the lowest candidates, followed each saddle downhill to both its ends by relaxations in short steps, and gave the vibrations, by differences of its forces. Its basis is def2-SVP on H to F, and def2-TZVP on heavier atoms without the main groups' f functions, with diffuse functions on N, chalcogens and halogens. Every structure, vibration and energy here is from DFT or beyond. ", "energies": "Final energies are single points by PySCF, in the def2-TZVPD basis with density fitting, in SMD's continuum of water at 25 °C, with SMD18's radii for Br and I and at least 2 Å for each metal. Elements past Kr have def2's scalar-relativistic core potentials, and there is no other relativity, no spin–orbit coupling and no counterpoise correction. The second continuum is C-PCM, with 1.2 times the van der Waals radii (1.32 Å for H, and at least 2.4 Å for metals) and no surface tensions. The values in a vacuum are on the same structures. There most ions with two or more negative charges don't bind their last electrons, which only the basis holds in. CCSD(T) is a composite estimate of its basis limit in a vacuum, with ωB97M-V's solvation energy added: Hartree–Fock in quadruple zeta, MP2's correlation extrapolated from triple and quadruple zeta (both by PySCF), and Psi4's DLPNO-CCSD(T) less its local MP2 in triple zeta, with its normal cut-offs, but for a tight one on pairs and looser ones on triples. The bases are jun-cc-pV(n+d)Z for H, B to F and Al to Cl, cc-pwCVnZ for the d block, and aug-cc-pwCVnZ less its highest diffuse shell for the heavier p block, with core potentials from Cu on. The d block's outer cores and the heavier p block's d shells are correlated, and other cores are frozen. On 14 small reactions of ours, the local approximation was 0.014 eV (0.6% of their mean size) from canonical CCSD(T) on average, and at most 0.04 eV (3%), and bound every complex a little too weakly.", "charges_and_bond_orders": "Charges, Wiberg's bond orders (both in intrinsic atomic orbitals) and frontier levels are ωB97M-V's in SMD. Atoms are numbered by their lines in that point's own structure, and angles are in degrees.", "free_energies": "A free energy adds to each method's energy the zero-point and thermal terms of a rigid rotor and harmonic oscillator, with Grimme's free-rotor entropy for soft modes, at 1 mol/L. Each state is the lowest arrangement that was found for it, with no symmetry number or entropy of conformers, so values are for one bond. Changes of conformer and of hydrogen bonds, the moves of protons away from an intermediate's centre or within the reactants' and products' complexes, and a metal's uptake of water are all taken to be fast.", "barriers_and_rates": "The barrier is the largest rise in free energy along the path, from the separate reactants, their complex, or any intermediate that is reached before that rise's top. B3LYP-D4, with estimated thermal terms, judges which minima off the path are so reached. But where such a minimum seemed deep enough to raise the barrier, and its way in lay within about 30 kJ/mol of that top, ωB97M-V at 25 °C settles it for all methods. Every method's barrier is along the path that is lowest by ωB97M-V, which needn't be its own lowest. Rates are Eyring's, with no tunnelling or recrossing. The continuum is that of pure water at 25 °C at every temperature, which is a rough stand-in for a hot or concentrated bath, and its own entropy is counted in the energy. Bringing molecules together costs a gas's entropy here, so a barrier from the separate reactants probably grows too fast with temperature, by roughly 15 kJ/mol in 100 K, and these rates give no reliable activation energy."}, "known_errors": "These calculations missed their check against measurements, in every method. On 31 measured rates of molecules in water, ωB97M-V's barriers are 13 kJ/mol (17%) off on average, which is over a hundredfold in rate. It orders 49 of 53 clearly different pairs of molecules' rates rightly, but its differences are about as far off as the measured ones are large. Against 19 etch rates of Si, Ge and their compounds, each taken as one site's barrier, it's 27 kJ/mol (30%) off, and orders only 16 of 21 clear pairs rightly, so it doesn't predict selectivities. Its 22 activation energies are 30 kJ/mol (51%) too low on average. No molecule tested an oxidation, fluoride's attack on Si, or any bond of Si or Ge but Si–O, and nothing tested HfO₂, ZrO₂, a low-k film or any III–V compound but AlN. For Si–Si and Si–H bonds, ωB97M-V's barriers are 4 kJ/mol (5%) off on average against five etch rates of silicon, in baths with no oxidant. In our oxidations by peroxides, ωB97M-V is on average 14 kJ/mol (about 12% of the barrier) above CCSD(T) at 100 highest saddles whose O–O is over 1.7 Å, by up to 49, but on average level with it at 292 shorter ones. So a barrier with a long O–O is probably too high, and its choice between two mechanisms with unlike O–O lengths is unreliable. The products' complex is the lowest oxidised form that was found, which may lie further steps beyond the last saddle. In our own tests, three new searches in place of the one, with an earlier and less thorough way of following them up, moved 102 barriers by 4 kJ/mol (6%) on average, 13 of them by over 10, and by at most 26. Converging and vibrating the structures again in a triple-zeta basis on every atom moved 21 smaller cases' barriers by 1.2 kJ/mol (1.4%) on average, and by at most 4. The forces leave out the grid's response. Adding it, on a finer grid, moved 34 structures' free energies by 0.3 kJ/mol on average (0.4% of a typical barrier), and by at most 3.", "separate_reactants": {"about": "The zero of every level is the cluster alone at 1 mol/L, and the etchant together with its waters at 1 mol/L, each in the continuum.", "cluster": {"centre": "Si2", "centre's_charge": 0.52, "centre's_neighbours": [{"atoms": "Si2–Si5", "group": "SiH₃, which leaves", "length_ang": 2.355, "bond_order": 0.95, "charge": 0.36}, {"atoms": "Si2–O1", "group": "OH", "length_ang": 1.682, "bond_order": 0.74, "charge": -0.9, "hydrogen_bonds_accepted": 0, "angle_from_the_leaving_atom": 111}, {"atoms": "Si2–Si3", "group": "SiH₃", "length_ang": 2.348, "bond_order": 0.97, "charge": 0.39, "angle_from_the_leaving_atom": 110}, {"atoms": "Si2–Si4", "group": "SiH₃", "length_ang": 2.355, "bond_order": 0.95, "charge": 0.36, "angle_from_the_leaving_atom": 109}], "highest_filled_eV": -9.275, "lowest_empty_eV": 0.667}, "etchant_with_its_waters": {"molecules": "H₂O₂", "highest_filled_eV": -11.166}}, "mechanism": "oxidation in one step", "lowest_path_found": [{"point": "the reactants' complex", "molecules": "Si₄H₁₀O + H₂O₂", "free_energy_at_25_C_kJ_per_mol": {"ωB97M-V": 21.5, "PBE0-D3(BJ)": 19.4, "r²SCAN-D4": 19.7, "LC-ωPBE-D3(BJ)": 22.0, "CCSD(T)": 21.4, "ωB97M-V in C-PCM": 23.0}, "energy_without_thermal_terms_by_ωB97M-V_kJ_per_mol": -22.0, "centre": "Si2", "centre's_charge": 0.49, "centre's_neighbours": [{"atoms": "Si2–Si5", "group": "SiH₃, which leaves", "length_ang": 2.354, "bond_order": 0.96, "charge": 0.37}, {"atoms": "Si2–O1", "group": "OH", "length_ang": 1.694, "bond_order": 0.71, "charge": -0.86, "hydrogen_bonds_accepted": 1, "angle_from_the_leaving_atom": 111}, {"atoms": "Si2–Si3", "group": "SiH₃", "length_ang": 2.354, "bond_order": 0.96, "charge": 0.38, "angle_from_the_leaving_atom": 110}, {"atoms": "Si2–Si4", "group": "SiH₃", "length_ang": 2.349, "bond_order": 0.98, "charge": 0.39, "angle_from_the_leaving_atom": 110}]}, {"point": "saddle 1", "what": "Between the two ends of its descents, Si2–O6 forms, Si5–O6 forms, Si2–Si5 breaks, O6–O7 breaks and H18 moves from O6 to O7.", "unstable_mode_per_cm": "529i", "that_mode_mostly_changes": ["O6–O7", "Si5–O6", "Si2–O6"], "free_energy_at_25_C_kJ_per_mol": {"ωB97M-V": 150.8, "PBE0-D3(BJ)": 127.1, "r²SCAN-D4": 82.2, "LC-ωPBE-D3(BJ)": 180.7, "CCSD(T)": 125.9, "ωB97M-V in C-PCM": 150.6}, "energy_without_thermal_terms_by_ωB97M-V_kJ_per_mol": 107.7, "centre": "Si2", "centre's_charge": 0.7, "centre's_neighbours": [{"atoms": "Si2–Si5", "group": "SiH₃, which leaves", "length_ang": 2.484, "bond_order": 0.67, "charge": 0.41}, {"atoms": "Si2–O1", "group": "OH", "length_ang": 1.671, "bond_order": 0.73, "charge": -0.9, "hydrogen_bonds_accepted": 0, "angle_from_the_leaving_atom": 123}, {"atoms": "Si2–Si3", "group": "SiH₃", "length_ang": 2.399, "bond_order": 0.85, "charge": 0.33, "angle_from_the_leaving_atom": 88}, {"atoms": "Si2–Si4", "group": "SiH₃", "length_ang": 2.351, "bond_order": 0.94, "charge": 0.34, "angle_from_the_leaving_atom": 118}, {"atoms": "Si2–O6", "group": "OH(O)", "length_ang": 1.979, "bond_order": 0.35, "charge": -0.45, "hydrogen_bonds_accepted": 0, "angle_from_the_leaving_atom": 68}], "other_changing_bonds": [{"atoms": "Si5–O6", "length_ang": 2.528, "bond_order": 0.17}, {"atoms": "O6–O7", "length_ang": 1.744, "bond_order": 0.67}]}, {"point": "the products' complex", "molecules": "Si₄H₁₀O₂ + H₂O", "free_energy_at_25_C_kJ_per_mol": {"ωB97M-V": -511.3, "PBE0-D3(BJ)": -486.4, "r²SCAN-D4": -500.9, "LC-ωPBE-D3(BJ)": -499.3, "CCSD(T)": -518.4, "ωB97M-V in C-PCM": -513.0}, "energy_without_thermal_terms_by_ωB97M-V_kJ_per_mol": -554.7, "centre": "Si2", "centre's_charge": 1.07, "centre's_neighbours": [{"atoms": "Si2–Si5", "group": "SiH₃(O), which leaves", "length_ang": 3.158, "bond_order": 0, "charge": 1.03}, {"atoms": "Si2–O1", "group": "OH", "length_ang": 1.652, "bond_order": 0.78, "charge": -0.92, "hydrogen_bonds_accepted": 0}, {"atoms": "Si2–Si3", "group": "SiH₃", "length_ang": 2.36, "bond_order": 0.91, "charge": 0.3}, {"atoms": "Si2–Si4", "group": "SiH₃", "length_ang": 2.348, "bond_order": 0.94, "charge": 0.36}, {"atoms": "Si2–O6", "group": "O(Si)", "length_ang": 1.654, "bond_order": 0.71, "charge": -1.01, "hydrogen_bonds_accepted": 0}]}], "barrier": {"at_25_C_kJ_per_mol": {"ωB97M-V": 150.8, "PBE0-D3(BJ)": 127.1, "r²SCAN-D4": 82.2, "LC-ωPBE-D3(BJ)": 180.7, "CCSD(T)": 125.9, "ωB97M-V in C-PCM": 150.6}, "range_over_the_methods_kJ_per_mol": 98.5, "that_range_as_percent_of_ωB97M-V's_barrier": 65, "by_ωB97M-V_it_runs": "from the separate reactants to saddle 1", "its_parts_by_ωB97M-V_kJ_per_mol": {"energy_in_a_vacuum": 97.4, "the_continuum": 10.4, "zero_point_energy": 1.0, "thermal_enthalpy": -0.1, "minus_T_times_entropy": 42.1}, "the_same_rise_by_the_structures'_B3LYP-D4_kJ_per_mol": 122.4}, "rates": [{"celsius": 25, "barrier_by_ωB97M-V_kJ_per_mol": 150.8, "log10_of_the_rate_per_second_with_1_mol_per_L_of_etchant": {"ωB97M-V": -13.6, "PBE0-D3(BJ)": -9.5, "r²SCAN-D4": -1.6, "LC-ωPBE-D3(BJ)": -18.9, "CCSD(T)": -9.3, "ωB97M-V in C-PCM": -13.6}, "log10_of_the_dilute_rate_constant_from_the_separate_reactants_by_ωB97M-V_L_per_mol_s": -13.6}, {"celsius": 80, "barrier_by_ωB97M-V_kJ_per_mol": 158.7, "log10_of_the_rate_per_second_with_1_mol_per_L_of_etchant": {"ωB97M-V": -10.6, "PBE0-D3(BJ)": -7.1, "r²SCAN-D4": -0.5, "LC-ωPBE-D3(BJ)": -15.0, "CCSD(T)": -6.9, "ωB97M-V in C-PCM": -10.6}}], "net_reaction": {"about": "That bond's reaction with the neutral reagent, between separate molecules in the continuum with no explicit water, each at 1 mol/L but for water, which is pure. The path's own products may differ from these, as by taking up water. Against eight measured equilibria, ωB97M-V's net reactions are 28 kJ/mol (109%) too favourable for the four in which HF replaces a borate's OH, and 6 (47%) off on average for the rest.", "smiles": "OO + O[Si]([SiH3])([SiH3])[SiH3] >> O + O[Si]([SiH3])([SiH3])O[SiH3]", "free_energy_at_25_C_kJ_per_mol": {"ωB97M-V": -517.2, "PBE0-D3(BJ)": -489.3, "r²SCAN-D4": -503.6, "LC-ωPBE-D3(BJ)": -505.8, "CCSD(T)": -525.8, "ωB97M-V in C-PCM": -519.5}, "energy_without_thermal_terms_by_ωB97M-V_kJ_per_mol": -532.8}, "other_saddles_or_held_points": {"about": "These are the structures' own B3LYP-D4 energies, with no thermal terms, above the reactants' complex. None is on the paths above.", "list": [{"between": ["an intermediate with the bond whole", "an intermediate with the bond broken and nothing in its place"], "is_a_saddle": true, "energy_kJ_per_mol": 141.1, "changing_bonds_ang": ["Si–Si 2.87"]}]}, "starts_in_the_search": 18735, "doubts": ["Some of these results are doubtful; see the notes after them."], "series": ["Si–SiH₃, with OH or SiH₃ on the centre, in which what changes is the number of SiH₃ groups on the centre", "Si(OH)–SiH₃, with SiH₃ or GeH₃ on the centre, in which what changes is the number of GeH₃ groups on the centre", "M(OH) with three M′H₃ groups, one of which leaves, in which what changes is the elements M and M′", "Si(SiH₃)(OH)R–SiH₃, in which what changes is the group R on the centre", "Si(SiH₃)₂(OH)–SiH₃ with each etchant"], "structures_ang": {"the separate cluster": ["O 1.769 0.957 -0.796", "Si 0.400 0.199 -0.180", "Si 0.738 -2.098 -0.523", "Si 0.139 0.630 2.121", "Si -1.545 0.896 -1.312", "H 1.812 1.925 -0.749", "H 1.955 -2.570 0.191", "H -0.440 -2.839 0.001", "H 0.890 -2.403 -1.970", "H 1.317 0.153 2.893", "H -0.026 2.088 2.373", "H -1.073 -0.075 2.619", "H -1.761 2.358 -1.143", "H -2.724 0.178 -0.758", "H -1.449 0.602 -2.767"], "the reactants' complex": ["O 1.016 1.068 0.717", "Si 0.317 -0.398 0.238", "Si 1.261 -2.195 1.431", "Si -1.969 -0.190 0.739", "Si 0.602 -0.735 -2.074", "O -0.300 3.392 0.266", "O -0.607 3.207 -1.128", "H 1.974 1.179 0.602", "H 1.066 -2.020 2.895", "H 2.718 -2.302 1.156", "H 0.601 -3.458 1.006", "H -2.659 -1.441 0.330", "H -2.560 0.953 -0.008", "H -2.181 0.028 2.194", "H 2.047 -0.761 -2.426", "H -0.005 -2.038 -2.456", "H -0.055 0.347 -2.853", "H -1.487 2.790 -1.104", "H 0.223 2.574 0.475"], "saddle 1": ["O 0.754 1.096 -1.526", "Si 0.072 0.373 -0.183", "Si -2.047 1.493 -0.305", "Si 0.896 1.052 1.912", "Si -1.146 -1.789 -0.292", "O 1.291 -1.152 -0.498", "O 2.960 -1.052 -0.994", "H 1.662 0.818 -1.739", "H -2.764 1.343 0.990", "H -2.913 0.939 -1.382", "H -1.850 2.946 -0.569", "H -0.011 0.547 2.977", "H 2.270 0.545 2.176", "H 0.917 2.538 1.985", "H -0.579 -3.044 0.256", "H -2.403 -1.489 0.446", "H -1.429 -1.942 -1.740", "H 1.488 -1.673 0.308", "H 2.834 -1.549 -1.823"], "the products' complex": ["O -0.691 0.886 1.430", "Si 0.454 -0.032 0.671", "Si -0.444 -2.148 0.133", "Si 2.322 -0.098 2.092", "Si 0.486 1.123 -2.267", "O 0.927 0.689 -0.741", "O -2.946 1.081 -0.060", "H -3.094 0.237 -0.516", "H 0.516 -2.949 -0.673", "H -1.700 -1.995 -0.653", "H -0.761 -2.908 1.372", "H 3.411 -0.892 1.462", "H 2.829 1.276 2.356", "H 1.969 -0.733 3.390", "H -0.392 2.318 -2.220", "H 1.715 1.433 -3.032", "H -0.244 0.005 -2.917", "H -2.805 1.722 -0.775", "H -1.553 0.985 0.947"]}, "notes_on_the_results": {"doubts": ["For saddle 1: Its closed shell is unstable: letting the spins polarise lowers PBE0's energy by 0.01 eV in a small basis, but the energies are the closed shell's."]}, "run_times": ["search by a learned potential (OrbMol-v2) plus a model of solvation, 3 runs (15 to 19 atoms): 21 to 998 s each on 16 vCPUs (AMD EPYC).", "convergence of saddles, with the descents to their ends, by B3LYP-D4 in C-PCM water, in PySCF, 5 runs (19 atoms): 226 to 882 s each on 8 vCPUs (AMD EPYC).", "relaxation of the lowest candidates by B3LYP-D4 in C-PCM water, in PySCF, 2 runs (19 atoms): 190 to 234 s each on 8 vCPUs (AMD EPYC, Intel Xeon).", "search by a learned potential (OrbMol-v2) plus a model of solvation, 2 runs (19 atoms): 271 to 295 s each on 32 vCPUs (AMD EPYC).", "vibrations by B3LYP-D4 in C-PCM water, in PySCF, 5 runs (15 to 19 atoms): 125 to 298 s each on 16 vCPUs (AMD EPYC, Intel Xeon).", "def2-TZVPD single points in PySCF, in four functionals in SMD water, and in ωB97M-V also in C-PCM and a vacuum, 9 runs (3 to 19 atoms): 18 to 666 s each on 4 vCPUs (AMD EPYC).", "relaxation of the lowest candidates by B3LYP-D4 in C-PCM water, in PySCF, 4 runs (3 to 16 atoms): 17 to 224 s each on 4 vCPUs (AMD EPYC).", "search by a learned potential (OrbMol-v2) plus a model of solvation, 2 runs (3 to 4 atoms): 10 to 60 s each on 4 vCPUs (AMD EPYC).", "vibrations by B3LYP-D4 in C-PCM water, in PySCF, 2 runs (3 to 4 atoms): 7 to 13 s each on 4 vCPUs (AMD EPYC)."]}